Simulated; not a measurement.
{"title": "SiH₃CH₃(g) + H* → SiH₂CH₃* + H₂(g), at a surface Si atom on H-covered Si(110)", "sort": "exchange with a surface group", "process": "epitaxy on Si from the vapour, or its doping, pretreatment or contamination", "equation": "SiH₃CH₃(g) + H* → SiH₂CH₃* + H₂(g)", "surface": "H-covered Si(110): unreconstructed. Each dangling bond bears H. The site is a surface Si atom. In the equation, * marks a group on the surface.", "molecules": ["methylsilane"], "series": [{"series": "exchange with a surface group, as the reaction changes (crystal: Si; face: (110); cover of the other sites: H; at a surface Si atom)", "what_changes": "the reaction", "here": "SiH₃CH₃(g) + H* → SiH₂CH₃* + H₂(g)"}, {"series": "exchange with a surface group, as the face changes (reaction: SiH₃CH₃(g) + H* → SiH₂CH₃* + H₂(g); crystal: Si; cover of the other sites: H; at a surface Si atom)", "what_changes": "the face", "here": "(110)"}, {"series": "exchange with a surface group, as the crystal changes (reaction: SiH₃CH₃(g) + H* → SiH₂CH₃* + H₂(g); face: (110); cover of the other sites: H)", "what_changes": "the crystal", "here": "Si, at a surface Si atom"}], "method": {"slab": "The slab has 5 atomic layers, and was built at the bulk's r²SCAN+rVV10 lattice constants. Its lowest layer is held, as is the underside's ending of H. The top's reconstruction and cover were chosen, and weren't tested against others. For this record DFT relaxed all but the 24 held atoms of the slab's 84 (Si₆₀H₂₄), in a periodic cell of 11.53 by 10.87 Å at 90° (1.25 nm²) that is 27.5 Å high. Any DFT that went into making the slab beforehand, as for its lattice constants, was done in our DFT code, another plane-wave PAW code.", "dft": "Plane-wave PAW DFT in VASP 6.6.1, with a cutoff of 500 eV, a 2×2 mesh of k-points shifted from Γ by 0.5 and 0.5 of a step, Gaussian smearing of 0.02 eV and a dipole correction. Each gas is one molecule in a box, at the same cutoff. The PAW datasets are VASP's C_GW_new, H_GW and Si, whose projectors are applied in real space on slabs. Structures were converged on r²SCAN+rVV10's own forces, to 0.03 eV/Å unless a doubt says otherwise, by our optimiser, in which a learned potential only chooses the next point. Each energy is then a single point from a fresh start, with its total moment held at a whole number. Where a closed shell on a slab had orbitals that polarise easily, or a narrow gap, a start with opposed moments was tried too, and a triplet if that won, if the gap was narrow or, in r²SCAN+rVV10, if one atom had filled and empty levels close together. A molecule with a small gap was tried at other total moments. Other methods began from r²SCAN+rVV10's moments, and on a slab kept an open shell's total. The lowest state is given, and that search can miss a lower one. The values in HSE06-D3(BJ), rev-vdW-DF2 and RPBE are such single points on r²SCAN+rVV10's structures, and not those methods' own minima or saddles. RPBE has no dispersion term, so can put a state that dispersion binds, as it does a large adsorbed molecule, far too high. Short launches in RPBE start each run, seed its spins, and print the charges of r²SCAN+rVV10's orbitals, which they then hold still. Their energies and forces, of which VASP can warn, aren't used.", "search": "Paths were searched with the potential PET-MAD (PET-MAD-S 1.6, learned from r²SCAN without spin), with D3(BJ) added. From 2 choices of reacting atoms it relaxed 126 poses with the bonds half made, tried to climb from 19 of them to saddles, and drove the bonds from 10 other starts, and found 23 paths, repeats included. The choices were of these sorts: the two bonds swap partners; the molecule's Si atom gives one of its own H atoms to the leaving group, and takes the surface's. 6 of the lowest paths were then tried in DFT. The record gives one that runs downhill from the gas if there is one, and otherwise the lowest, preferring those without side reactions. Each saddle has a negative curvature in DFT, and was followed down on both sides. A lower path, or another reaction altogether, may exist. Any barrier between the gas and the path's start wasn't searched for in DFT.", "clusters": "A value “on a cluster” is the slab's in HSE06-D3(BJ), plus the named method's less HSE06-D3(BJ)'s on CH16Si5, which is cut from each structure around the reacting atoms, with H on its 7 cut bonds. A gas is its own cluster. Those runs are PySCF's, all-electron and scalar-relativistic (X2C), with density fitting and no counterpoise correction. The functionals are in x2c-TZVPPall with added diffuse functions, and the VV10 and rVV10 terms are evaluated on densities that were converged without them. CCSD(T) is on restricted Hartree–Fock orbitals in x2c-TZVPPall, with a frozen core, and without the empty natural orbitals that MP2 and HSE06 hardly fill. MP2 adds those orbitals and the step to x2c-QZVPPall with diffuse functions, without extrapolating. Whatever the cluster leaves out, such as most of a molecule's binding by dispersion, stays the hybrid's. As a test of the cut, the change from r²SCAN+rVV10 to HSE06-D3(BJ) in the barrier differs by 0.00 eV between cluster and slab, or 0% of that value. In six other cases, ωB97M-V's values on a cluster lay a mean 0.07 eV (6%) from its values on the whole slab in our DFT code, mostly binding more, and 0.19 eV (25%) for one adsorption.", "zero_point_terms": "They are harmonic, from the vibrations of 15 atoms at and around the reacting bonds, with all the others held. Each is for r²SCAN+rVV10's own states, and needn't suit a method whose value is between others. DFT's are from central differences of 0.03 Å, which soften the turning of an X–H, so that a free H₂'s or HF's reads up to about 200i cm⁻¹. "}, "known_errors": ["This sort of step hasn't been checked against measurements. Where 17 of our saddles' energies from the gas were set against experiments, mostly for small molecules on silicon and metals, r²SCAN+rVV10 was off by 0.38 eV on average (70% of their mean size), and too low in 16. On the same structures the error was 0.30 eV (55%) in rev-vdW-DF2, 0.28 eV (51%) in RPBE. These checks, and any counts of repeated searches, are from calculations in our DFT code, another code. On our DFT code's structures for 81 cases, VASP's barriers and energies differed from that code's by a mean 0.016 eV in r²SCAN+rVV10 (1.4% of their mean size), by 0.009 eV or less in HSE06-D3(BJ) and RPBE (under 1%), and by 0.031 eV in rev-vdW-DF2 (3%). In the 38 quickest of 64 cases that were repeated whole, r²SCAN+rVV10's values differed by a median 0.013 eV (1%). But three of those searches ended with another path or site, and had values up to fourfold, or 1.5 eV, apart.", "In 94 random steps of this kind, a second search with two to four times the tries found a path more than 0.1 eV lower, or one with no barrier, in 6, where barriers averaged 1.0 eV. Six slower ones hadn't ended, and neither search can find a mechanism that wasn't among its routes.", "In our DFT code, a finer k-mesh moved barriers and reaction energies by under 0.01 eV on average (under 1%), and by 0.17 eV at most.", "Energies are electronic ones, extrapolated to no smearing, with no zero-point, thermal or entropy terms and no spin–orbit coupling. They hold for this slab and coverage, and the slab's size wasn't varied for this case."], "doubts": ["Some of these results are doubtful; see the notes after them."], "reacting_bonds": {"site_and_mechanism": "the molecule's Si atom gives one of its own H atoms to the leaving group, and takes the surface's", "bonds_to_form": ["Si85–Si5", "Si85–H83", "H91–H90"], "bonds_to_break": ["Si85–H90", "Si85–H91", "Si5–H83"]}, "outcome": "One saddle was found on the path.", "values": [{"quantity": "barrier", "definition": "The energy of the saddle less that of the path's start.", "eV": {"r²SCAN+rVV10": 2.54, "CCSD(T) on a cluster": 2.75, "HSE06-D3(BJ)": 2.57, "rev-vdW-DF2": 2.4, "RPBE": 2.46, "ωB97M-V on a cluster": 2.7}, "agreement": "The slab's 3 methods with dispersion span 0.17 eV, or 7% of r²SCAN+rVV10's value.", "zero_point_term_to_add_eV": {"r²SCAN+rVV10": -0.11}}, {"quantity": "saddle's energy from the gas", "definition": "The energy of the saddle less that of the reactants apart. It's negative where the saddle lies below the gas's level.", "eV": {"r²SCAN+rVV10": 2.34, "CCSD(T) on a cluster": 2.51, "HSE06-D3(BJ)": 2.3, "rev-vdW-DF2": 2.17, "RPBE": 2.56, "ωB97M-V on a cluster": 2.45}, "agreement": "The slab's 3 methods with dispersion agree on the sign, and span 0.17 eV, or 7% of r²SCAN+rVV10's value. RPBE, without dispersion, has the same sign as r²SCAN+rVV10.", "zero_point_term_to_add_eV": {"r²SCAN+rVV10": -0.09}}, {"quantity": "reverse barrier", "definition": "The energy of the saddle less that of the path's end.", "eV": {"r²SCAN+rVV10": 2.42, "CCSD(T) on a cluster": 2.59, "HSE06-D3(BJ)": 2.51, "rev-vdW-DF2": 2.34, "RPBE": 2.21, "ωB97M-V on a cluster": 2.5}, "agreement": "The slab's 3 methods with dispersion span 0.17 eV, or 7% of r²SCAN+rVV10's value.", "zero_point_term_to_add_eV": {"r²SCAN+rVV10": 0.0}}, {"quantity": "largest rise", "definition": "Each method's own largest rise from one state to a later one, between the reactants and the products, among the states that it calculated. In r²SCAN+rVV10 it's from the path's start to the saddle.", "eV": {"r²SCAN+rVV10": 2.54, "CCSD(T) on a cluster": 2.75, "HSE06-D3(BJ)": 2.57, "rev-vdW-DF2": 2.4, "RPBE": 2.56, "ωB97M-V on a cluster": 2.7}, "agreement": "The slab's 3 methods with dispersion span 0.17 eV, or 7% of r²SCAN+rVV10's value.", "zero_point_term_to_add_eV": {"r²SCAN+rVV10": -0.11}}, {"quantity": "adsorption energy", "definition": "The energy of the path's start less that of the reactants apart. It's negative where the gas binds, before it reacts. Only places near the reacting sites were searched.", "eV": {"r²SCAN+rVV10": -0.2, "CCSD(T) on a cluster": -0.24, "HSE06-D3(BJ)": -0.27, "rev-vdW-DF2": -0.23, "RPBE": 0.1, "ωB97M-V on a cluster": -0.25}, "agreement": "The slab's 3 methods with dispersion agree on the sign, and span 0.07 eV, or 35% of r²SCAN+rVV10's value. RPBE, without dispersion, has the opposite sign to r²SCAN+rVV10.", "zero_point_term_to_add_eV": {"r²SCAN+rVV10": 0.02}}, {"quantity": "reaction energy", "definition": "The energy of the products apart less that of the reactants apart. It's negative where the step releases energy. The surface after was relaxed from this path's end, and may not be in its lowest form.", "eV": {"r²SCAN+rVV10": -0.04, "CCSD(T) on a cluster": -0.04, "HSE06-D3(BJ)": -0.16, "rev-vdW-DF2": -0.11, "RPBE": 0.34, "ωB97M-V on a cluster": 0.0}, "agreement": "The slab's 3 methods with dispersion agree on the sign, and span 0.12 eV. RPBE, without dispersion, has the opposite sign to r²SCAN+rVV10.", "zero_point_term_to_add_eV": {"r²SCAN+rVV10": -0.1}}, {"quantity": "reaction energy to the lowest product found", "definition": "The same equation's energy, to the lowest product of a separate search over sites and conformers, which a learned potential proposed and DFT relaxed. No path to that product was calculated. This case's series take this value. In it Si5 is bonded to Si2, Si3, Si17 and Si85; H83 is bonded to Si85; Si85 is bonded to H83, H92, C86 and Si5.", "eV": {"r²SCAN+rVV10": -0.12, "HSE06-D3(BJ)": -0.24, "rev-vdW-DF2": -0.19, "RPBE": 0.26}, "agreement": "The slab's 3 methods with dispersion agree on the sign, and span 0.12 eV, or 100% of r²SCAN+rVV10's value. RPBE, without dispersion, has the opposite sign to r²SCAN+rVV10."}, {"quantity": "reaction energy before anything leaves", "definition": "The energy of the path's end less that of the reactants apart.", "eV": {"r²SCAN+rVV10": -0.08, "CCSD(T) on a cluster": -0.08, "HSE06-D3(BJ)": -0.22, "rev-vdW-DF2": -0.17, "RPBE": 0.35, "ωB97M-V on a cluster": -0.05}, "agreement": "The slab's 3 methods with dispersion agree on the sign, and span 0.14 eV. RPBE, without dispersion, has the opposite sign to r²SCAN+rVV10.", "zero_point_term_to_add_eV": {"r²SCAN+rVV10": -0.09}}, {"quantity": "desorption energy of what leaves", "definition": "The energy of the products apart less that of the path's end. It includes the surface's relaxation afterwards, and no barrier to it was searched for.", "eV": {"r²SCAN+rVV10": 0.04, "CCSD(T) on a cluster": 0.04, "HSE06-D3(BJ)": 0.06, "rev-vdW-DF2": 0.05, "RPBE": -0.01, "ωB97M-V on a cluster": 0.05}, "agreement": "The slab's 3 methods with dispersion agree on the sign, and span 0.02 eV.", "zero_point_term_to_add_eV": {"r²SCAN+rVV10": -0.02}}], "rate_constants": {"about": "log₁₀ of rates in s⁻¹ over one saddle at one site, by harmonic transition-state theory. Each takes its method's energies, and r²SCAN+rVV10's quantum vibrations of the atoms that the zero-point terms cover, with those under 50 cm⁻¹ raised to that. The spread is that of the methods with dispersion. It isn't the whole error, since tunnelling, other paths, anharmonic motion and the other atoms' entropy are left out. None is given where a barrier is too low for the theory, or from a molecule that the method binds by under 3kT. They haven't been checked against measurements, and aren't rates of growth or etching.", "tables": [{"of": "From the gas over the saddle. It's for a free site and an ideal gas at 1 Torr, and holds while adsorbed molecules mostly desorb again. None is given where they would mostly fill the site.", "rates": [{"celsius": 400, "log10_per_second": {"r²SCAN+rVV10": -13.4, "CCSD(T) on a cluster": -14.7, "HSE06-D3(BJ)": -13.1, "rev-vdW-DF2": -12.2, "RPBE": -15.1, "ωB97M-V on a cluster": -14.2}, "spread_in_decades": 2.5}, {"celsius": 600, "log10_per_second": {"r²SCAN+rVV10": -9.3, "CCSD(T) on a cluster": -10.3, "HSE06-D3(BJ)": -9.0, "rev-vdW-DF2": -8.3, "RPBE": -10.6, "ωB97M-V on a cluster": -9.9}, "spread_in_decades": 2.0}, {"celsius": 800, "log10_per_second": {"r²SCAN+rVV10": -6.7, "CCSD(T) on a cluster": -7.4, "HSE06-D3(BJ)": -6.5, "rev-vdW-DF2": -5.9, "RPBE": -7.7, "ωB97M-V on a cluster": -7.2}, "spread_in_decades": 1.5}, {"celsius": 1000, "log10_per_second": {"r²SCAN+rVV10": -4.8, "CCSD(T) on a cluster": -5.5, "HSE06-D3(BJ)": -4.6, "rev-vdW-DF2": -4.2, "RPBE": -5.7, "ωB97M-V on a cluster": -5.2}, "spread_in_decades": 1.3}]}, {"of": "From the path's start over the saddle. The molecule can desorb instead, so this doesn't rank gases by how readily they react.", "rates": [{"celsius": 400, "log10_per_second": {"r²SCAN+rVV10": -5.0, "CCSD(T) on a cluster": -6.6, "HSE06-D3(BJ)": -5.3, "rev-vdW-DF2": -4.0, "RPBE": null, "ωB97M-V on a cluster": -6.2}, "spread_in_decades": 2.6}, {"celsius": 600, "log10_per_second": {"r²SCAN+rVV10": null, "CCSD(T) on a cluster": null, "HSE06-D3(BJ)": -1.0, "rev-vdW-DF2": null, "RPBE": null, "ωB97M-V on a cluster": -1.7}}]}]}, "notes": ["HSE06-D3(BJ)'s exact exchange is on VASP's coarser grid (PRECFOCK = Fast). "], "states": {"about": "All of these are r²SCAN+rVV10's, unless a key names another method. An atom's number is its place in the cell, and a bonded neighbour is any atom within about 1.3 times the sum of the covalent radii, which at a saddle can be a mere contact. Energies count from the surface before the step, with any arriving gas far away. An imaginary wavenumber is from DFT's curvature along a direction that the optimiser's model gave, so its size is roughly a lower limit. Stiff vibrations are the harmonic ones above 1300 cm⁻¹, of the atoms around the reacting bonds alone. A slab's gap and edges are those of the whole thin slab at its k-points, surface states and underside included, so they aren't the material's own. Those points omit Γ, so they can overstate even the slab's gap, and serve only to compare states. Where a molecule has no bound empty level, its LUMO is a state of its box. The dipole is the whole cell's, and is positive where its positive end is on top. Bader's charges are left out where their basins were doubtful, and on a slab with covalent bonds between like atoms, where their signs can mislead. Hirshfeld's are on another scale, and are usually several times smaller. ", "in_order": [{"state": "the surface before the step", "is": "a minimum", "lengths_Å": {"Si5–H83": 1.49}, "stiff_vibrations_per_cm": [2144, 2147, 2151], "bonded_neighbours_Å": {"Si5": "H83 1.49, Si2 2.34, Si3 2.34, Si17 2.35", "H83": "Si5 1.49"}, "hirshfeld_charges_e": {"Si5": 0.07, "H83": -0.07}, "gap_eV": {"r²SCAN+rVV10": 2.07, "HSE06-D3(BJ)": 2.51}, "band_edges_from_the_vacuum_eV": {"r²SCAN+rVV10": {"highest_filled": -5.3, "lowest_empty": -3.23}, "HSE06-D3(BJ)": {"highest_filled": -5.53, "lowest_empty": -3.02}}, "dipole_e_Å": 0.0}, {"state": "the arriving gas", "is": "a molecule of SiCH₆", "lengths_Å": {"H91–H90": 2.4, "Si85–H90": 1.48, "Si85–H91": 1.48}, "stiff_vibrations_per_cm": [1450, 1452, 2215, 2216, 2217, 3029, 3113, 3115], "bonded_neighbours_Å": {"Si85": "H92 1.48, H91 1.48, H90 1.48, C86 1.87", "H90": "Si85 1.48", "H91": "Si85 1.48"}, "hirshfeld_charges_e": {"Si85": 0.32, "H90": -0.08, "H91": -0.08}, "homo_lumo_gap_eV": {"r²SCAN+rVV10": 8.02, "HSE06-D3(BJ)": 8.32}}, {"state": "the path's start", "is": "a minimum", "energy_eV": -0.2, "lengths_Å": {"Si85–Si5": 4.04, "Si85–H83": 2.95, "H91–H90": 2.41, "Si85–H90": 1.49, "Si85–H91": 1.49, "Si5–H83": 1.49}, "bonded_neighbours_Å": {"Si5": "H83 1.49, Si3 2.34, Si17 2.34, Si2 2.34", "H83": "Si5 1.49", "Si85": "H91 1.49, H92 1.49, H90 1.49, C86 1.87", "H90": "Si85 1.49", "H91": "Si85 1.49"}, "hirshfeld_charges_e": {"Si5": 0.07, "H83": -0.07, "Si85": 0.31, "H90": -0.08, "H91": -0.08}, "gap_eV": {"r²SCAN+rVV10": 2.07, "HSE06-D3(BJ)": 2.51}, "dipole_e_Å": 0.01}, {"state": "the saddle", "is": "a saddle", "energy_eV": 2.34, "lengths_Å": {"Si85–Si5": 3.76, "Si85–H83": 2.68, "H91–H90": 1.08, "Si85–H90": 1.67, "Si85–H91": 1.54, "Si5–H83": 1.5}, "angles_deg": {"H90–Si85–Si5": 157, "H91–Si85–Si5": 149, "H83–Si5–Si85": 35, "H90–Si85–H83": 156, "H91–Si85–H83": 164, "Si5–H83–Si85": 126, "Si85–H90–H91": 64, "Si85–H91–H90": 77}, "imaginary_wavenumber_per_cm": 956, "bonded_neighbours_Å": {"Si5": "H83 1.50, Si3 2.34, Si2 2.34, Si17 2.34", "H83": "Si5 1.50", "Si85": "H92 1.49, H91 1.54, H90 1.67, C86 1.89", "H90": "Si85 1.67", "H91": "Si85 1.54"}, "hirshfeld_charges_e": {"Si5": 0.06, "H83": -0.07, "Si85": 0.16, "H90": 0.0, "H91": 0.01}, "gap_eV": {"r²SCAN+rVV10": 2.07, "HSE06-D3(BJ)": 2.51}, "dipole_e_Å": 0.09}, {"state": "the path's end", "is": "a minimum", "energy_eV": -0.08, "lengths_Å": {"Si85–Si5": 2.36, "Si85–H83": 1.49, "H91–H90": 0.74, "Si85–H90": 3.82, "Si85–H91": 4.03, "Si5–H83": 3.14}, "bonded_neighbours_Å": {"Si5": "Si2 2.35, Si3 2.35, Si85 2.36, Si17 2.36", "H83": "Si85 1.49", "Si85": "H83 1.49, H92 1.49, C86 1.87, Si5 2.36", "H90": "H91 0.74", "H91": "H90 0.74"}, "hirshfeld_charges_e": {"Si5": 0.0, "H83": -0.08, "Si85": 0.24, "H90": 0.0, "H91": 0.0}, "gap_eV": {"r²SCAN+rVV10": 2.06, "HSE06-D3(BJ)": 2.49}, "dipole_e_Å": 0.09}, {"state": "the surface after the step", "is": "a minimum", "lengths_Å": {"Si85–Si5": 2.36, "Si85–H83": 1.49, "Si5–H83": 3.14}, "bonded_neighbours_Å": {"Si5": "Si2 2.35, Si3 2.35, Si85 2.36, Si17 2.36", "H83": "Si85 1.49", "Si85": "H83 1.49, H92 1.49, C86 1.87, Si5 2.36"}, "hirshfeld_charges_e": {"Si5": 0.0, "H83": -0.08, "Si85": 0.24}, "gap_eV": {"r²SCAN+rVV10": 2.06, "HSE06-D3(BJ)": 2.49}, "band_edges_from_the_vacuum_eV": {"r²SCAN+rVV10": {"highest_filled": -5.17, "lowest_empty": -3.11}, "HSE06-D3(BJ)": {"highest_filled": -5.4, "lowest_empty": -2.91}}, "dipole_e_Å": 0.09}, {"state": "the leaving gas", "is": "a molecule of H₂", "lengths_Å": {"H91–H90": 0.74}, "stiff_vibrations_per_cm": [4379], "bonded_neighbours_Å": {"H90": "H91 0.74", "H91": "H90 0.74"}, "hirshfeld_charges_e": {"H90": 0.0, "H91": 0.0}, "homo_lumo_gap_eV": {"r²SCAN+rVV10": 10.86, "HSE06-D3(BJ)": 11.46}}]}, "structures": {"about": "Positions in Å of the reacting groups and the atoms that hold them, with the vacuum along +z. The slab is periodic in its plane, so two bonded atoms may be printed a cell apart. The minima and saddles are r²SCAN+rVV10's.", "the path's start": "Si2 3.84 1.38 14.88; Si3 7.69 1.37 14.87; Si5 5.77 2.71 14.85; Si17 5.77 4.07 12.94; H83 5.79 3.63 16.03; Si85 5.04 2.98 18.81; C86 5.56 4.78 18.85; H87 5.85 5.13 17.86; H88 4.73 5.41 19.20; H89 6.41 4.92 19.53; H90 4.68 2.52 20.18; H91 3.86 2.79 17.93; H92 6.14 2.12 18.30", "the saddle": "Si2 3.84 1.38 14.89; Si3 7.69 1.37 14.87; Si5 5.77 2.71 14.85; Si17 5.76 4.08 12.95; H83 5.81 3.63 16.03; Si85 4.59 3.24 18.38; C86 5.44 4.90 18.67; H87 5.58 5.41 17.71; H88 4.81 5.54 19.28; H89 6.42 4.81 19.15; H90 4.48 2.96 20.03; H91 3.55 2.98 19.48; H92 5.53 2.09 18.51", "the path's end": "Si2 3.86 1.36 14.86; Si3 7.68 1.35 14.84; Si5 5.77 2.71 14.94; Si17 5.77 4.09 13.02; H83 7.47 3.66 17.40; Si85 6.03 3.35 17.19; C86 5.00 4.66 18.03; H87 5.26 5.66 17.69; H88 3.93 4.51 17.87; H89 5.19 4.61 19.11; H90 3.02 1.61 18.76; H91 2.46 1.87 18.33; H92 5.78 2.03 17.85"}, "notes_on_the_results": {"doubts": ["Another proposed path, which might be lower, came to nothing in DFT. It reacted in another way first."]}, "run_times": ["relaxations with the learned potential PET-MAD and D3(BJ) (84 atoms): 26 s on 8 vCPUs (AMD EPYC).", "search for the step's paths with the learned potential PET-MAD and D3(BJ) (92 atoms): 2,229 s on 16 vCPUs (AMD EPYC).", "search for the lowest product with the learned potential PET-MAD and D3(BJ) (92 atoms): 171 s on 16 vCPUs (Intel Xeon).", "single points of a molecule or a capped cluster in HSE06-D3(BJ), ωB97M-V, r²SCAN+rVV10, in a triple-zeta basis, in PySCF, 7 runs (2 to 22 atoms): 4 to 167 s each on 8 vCPUs (AMD EPYC, Intel Xeon).", "CCSD(T) of a molecule or a capped cluster in a triple-zeta basis, with MP2 in a quadruple-zeta one, in PySCF, 7 runs (2 to 22 atoms): 4 to 372 s each on 8 vCPUs (AMD EPYC, Intel Xeon)."]}